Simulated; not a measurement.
{"formula": "BaLu2Te4", "space_group": "Pnma", "property": "effective masses", "method": {"name": "r²SCAN+rVV10 without spin–orbit coupling or phonons, as the bare bands' conductivity masses, averaged over each edge's carriers at 300 K", "program": "The DFT code and BoltzTraP2 26.3.1", "known_error": "In our tests against HSE06 with spin–orbit coupling, r²SCAN's mean masses were 8% off for the electrons of 12 semiconductors and 13% off for the holes of nine, which were mostly too light."}, "notes": ["A carrier's mass is the harmonic mean over directions.", "The distance to the next band is the least at one k-point, among the states within 0.1 eV of the edge.", "Spin–orbit coupling on its heavy atoms can change the masses markedly.", "The remaining notes are on the crystal's structure and ground state.", "Without spin–orbit coupling, a narrow gap in r²SCAN+rVV10 of a compound of Sb, Te, Hg or Tl can be too wide as well as too narrow.", "With spin–orbit coupling a gap in r²SCAN+rVV10 is usually too narrow, so it needn't be nearer the real one than the gap without."], "caution": "The crystal's structure or ground state is in some doubt; see the notes after the results.", "structure": {"cell": {"a": 13.57, "b": 4.386, "c": 15.948}, "sites": [["Ba", "4c", 0.238, 0.25, 0.1704], ["Lu", "4c", 0.0572, 0.25, 0.3902], ["Lu", "4c", 0.0815, 0.25, 0.9037], ["Te", "4c", 0.0907, 0.25, 0.575], ["Te", "4c", 0.2962, 0.25, 0.8438], ["Te", "4c", 0.3748, 0.25, 0.5284], ["Te", "4c", 0.4718, 0.25, 0.2843]], "relaxed_in": "r²SCAN+rVV10", "starting_structure": "a measured one from the Crystallography Open Database"}, "values": {"electron_mass_mₑ": 0.39, "electron_masses_by_direction_mₑ": {"along b": 0.2, "along c": 0.56, "along a": 0.97}, "electron_density_of_states_mass_mₑ": 0.47, "effective_density_of_conduction_states_at_300_K_per_cm3": 8.1e+18, "conduction_bottom_at": "Γ", "distance_to_the_next_conduction_band_eV": 0.25, "hole_mass_mₑ": 0.48, "hole_masses_by_direction_mₑ": {"along a": 0.22, "along c": 0.89, "along b": 1.5}, "hole_density_of_states_mass_mₑ": 0.72, "effective_density_of_valence_states_at_300_K_per_cm3": 1.5e+19, "valence_top_at": "Γ", "distance_to_the_next_valence_band_eV": 0.12}, "ground_state": {"method": "r²SCAN+rVV10", "program": "dft", "energy_above_hull_meV_per_atom": 0, "magnetic_order": "none"}, "notes_on_the_results": {"notes": ["The remaining notes are on the crystal's structure and ground state.", "The ground state's band edges weren't searched for again with spin–orbit coupling, so its gap with that may be too wide."]}, "run_times": {"this_property": ["r²SCAN+rVV10 single point with band energies, 7 runs (28 atoms, 24 k-points): from 28 s (bands at 1 k-point) to 5.3 min (bands at 249 k-points) on 16 vCPUs, summing to 17 min.", "BoltzTraP2, band interpolation and Boltzmann transport (28 atoms, 10 bands, 460 irreducible k-points): 7 s on 4 vCPUs (AMD EPYC).", "Together these used 4.7 vCPU-hours."]}}